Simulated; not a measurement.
{"formula": "CuZn2GaSe4", "space_group": "R3m", "property": "lattice thermal conductivity", "of": {"temperature_K": 300}, "method": {"name": "the phonons' Boltzmann equation with three-phonon, four-phonon and isotope scattering but none by electrons, and wave-like tunnelling between branches, on forces from r²SCAN", "program": "The DFT code, phono3py 4.13 and FourPhonon 1.3, with our own scripts for the force constants", "known_error": "In our tests near 300 K, some in PBEsol, crystals that were too anharmonic for this method or had imaginary modes came out at 0.3 to 4 times the measured value."}, "notes": ["The crystal is taken as perfectly ordered, and any mixing of its elements on one kind of site, as in a solid solution, would usually lower the conductivity, and greatly if their masses differ widely.", "In r²SCAN the crystal has no gap, or one of under 0.1 eV. Heat that electrons carry, which is most of a good metal's, is left out, and so is their scattering of phonons. In our test, InAs, InSb and black phosphorus, whose calculated gaps are under 0.1 eV, came within 13% of their measured conductivities. Cu, TiC and θ-TaN came within 15% of the lattice's part in published calculations that have that scattering, but W was 4 times as high. Al was about 2 to 3.5 times as high as published even without it. TiN, HfN, TaC and NbC, which were checked for their high values, were 4 to 9 times as high as published lattice parts.", "An element's sites are numbered in the order in which the structure lists them.", "The supercells' electrons are smeared by 0.2 eV, which weakens any anomaly that comes from the Fermi surface.", "Wavevectors q are in the reciprocal axes of the conventional cell.", "The remaining notes are on the crystal's structure and ground state.", "r²SCAN puts Cu's and Ag's filled d levels too high, so such a compound's gap is typically 0.6 to 1.1 eV too narrow, and can close."], "caution": "Some of these results are doubtful; see the notes after them.", "structure": {"cell": {"a": 4.017, "c": 38.998}, "sites": [["Cu", "3a", 0, 0, 0], ["Zn", "3a", 0, 0, 0.2622], ["Zn", "3a", 0, 0, 0.5114], ["Ga", "3a", 0, 0, 0.7588], ["Se", "3a", 0, 0, 0.0683], ["Se", "3a", 0, 0, 0.3234], ["Se", "3a", 0, 0, 0.5723], ["Se", "3a", 0, 0, 0.8216]], "relaxed_in": "r²SCAN", "starting_structure": "a calculated one from the Alexandria database"}, "values": {"conductivity_W_per_m_K": null}, "ground_state": {"method": "r²SCAN", "program": "dft", "energy_above_hull_meV_per_atom": 107, "magnetic_order": "none"}, "notes_on_the_results": {"notes": ["The conductivity isn't settled, since at 300 K the calculated widths of its phonons are on average 9.6% of their frequencies, and we trust this perturbation theory only up to 8%. Without four-phonon scattering, whose calculated rates are unsure once they are so high, the mean width would be 4.3%. The fitted force constants give no imaginary phonon.", "The solution itself came to 0.98 W/(m K), as a mean over directions. That and the figures below may be far off, and count as no values. In our tests, crystals that were too anharmonic mostly came out at 0.4 to 0.9 times their measured conductivities, but CuI at 4 times. The force constants were fitted to the forces in 170 randomly displaced supercells, without the long-range forces of Born charges, which need a gap.", "By direction, the solution came to 1.13 W/(m K) in the plane of a and b, and 0.67 along c.", "The heat capacity is 1.74 MJ/(m³ K). In displacements as large as classical thermal motion's, the cubic forces are 24% of the harmonic ones. The strongest bonds set that figure, which says little of a loosely held atom. Over all the modes, most of which carry little heat, the phonons' widths are on average 9.6% of their frequencies, and would be 4.3% without four-phonon scattering. Four-phonon collisions make 25% of the scattering of those that carry the heat.", "Half of the heat is carried by phonons below 55 cm⁻¹, and nine tenths below 148, in a spectrum that reaches 257. Half is carried by free paths of over 4.2 nm, in modes that hold 3.3% of the heat capacity. Half is carried by phonons that are faster than 1.6 km/s, and half by those that live longer than 3.2 ps. These medians follow whichever modes still carry the heat, so more scattering can raise them.", "By frequency, in steps of 20 cm⁻¹ from zero, the shares of the heat are 21, 19, 13, 20, 7, 3, 4, 7 and 2%, with 4% above 180. By branch, counted from the lowest at each wavevector, the first 6 carry 19, 14, 11, 5, 7 and 5%, and the other 18 together 38%.", "These are the 8 modes with the largest shares of the heat on this mesh of 1,521 wavevectors, each with its number of equivalent wavevectors, its frequency, speed and lifetime, and their joint share: branch 1 at q = (1/13, 0, 0), ×6, 14 cm⁻¹, 2.0 km/s, 39 ps, 3.9%; branch 1 at q = (0, 0, 1/3), ×2, 5 cm⁻¹, 1.9 km/s, 340 ps, 3.2%; branch 2 at q = (0, 0, 1/3), ×2, 5 cm⁻¹, 1.9 km/s, 340 ps, 3.2%; branch 2 at q = (0, 1/13, 1/3), ×6, 17 cm⁻¹, 2.2 km/s, 17 ps, 1.8%; branch 3 at q = (1/13, 0, 0), ×6, 30 cm⁻¹, 3.8 km/s, 4.4 ps, 1.7%; branch 3 at q = (0, 1/13, 1/3), ×6, 29 cm⁻¹, 3.6 km/s, 5.2 ps, 1.5%; branch 2 at q = (1/13, 0, 0), ×6, 15 cm⁻¹, 2.1 km/s, 14 ps, 1.5%; branch 1 at q = (1/13, 0, 1/3), ×6, 14 cm⁻¹, 1.8 km/s, 18 ps, 1.4%. The modes nearest Γ also stand for the longer waves that the mesh misses, so their shares, and those of the lowest frequencies, depend on the mesh. The four-phonon rates are sampled at random, so the lifetime and share of a mode that is scattered mostly that way can be far off.", "It would be 51% higher without four-phonon scattering, 1% higher with one isotope of each element, and 2% lower by relaxation times, which treat every collision as resisting the flow. The rise without four-phonon scattering is more than those collisions' share suggests, partly since it rests on modes with little other scattering, which are sampled coarsely. Tunnelling between modes gives 20% of it, or 0.20 W/(m K), which is left out of the shares of the heat above. In grains of 100 nm, whose walls scatter every phonon, it is 0.86 W/(m K), or 88% as much. That includes 0.19 W/(m K) of tunnelling, which was calculated again with the walls' scattering added to the modes' widths. Of the heat in those grains, tunnelling aside, half is carried below 64 cm⁻¹ and nine tenths below 149, and the lowest three branches carry 37%. With tunnelling, the conductivity within such a grain is 1.04 W/(m K) along a, 1.04 along b and 0.49 along c. Tunnelling isn't calculated again for the mean values without four-phonon scattering and with one isotope of each element, but is held at 0.20 W/(m K).", "By the fitted force constants, the lowest optical mode at Γ is 37 cm⁻¹, moving the atoms mostly perpendicular to c, with 51% of its kinetic energy on Se (24% on Se2 and 15% on Se4), 22% on Cu and 18% on Zn (13% on Zn2); and the lowest mode of the waves that double the cell, at q = (0, 0, 3/2), is 21 cm⁻¹, moving the atoms mostly perpendicular to c, with 53% of its kinetic energy on Se (20% on Se4 and 20% on Se3) and 35% on Zn (18% on Zn2 and 17% on Zn1). Under 40 cm⁻¹ the fit can be off by tens of cm⁻¹, and can hide a weak instability. A mode can be low because its atoms are heavy, so these shares needn't show which atom is held most loosely.", "At 300 K its phonons are strongly damped. Heat then also shifts their frequencies, which is left out, and can change the value by a third or more.", "A separate calculation of its harmonic spectrum, by frozen waves, found no imaginary mode at its own wavevectors.", "The remaining notes are on the crystal's structure and ground state.", "Another structure of this formula, one from the Materials Project in space group I-42m, lies 103 meV per atom below the crystal."]}, "run_times": {"this_property": ["Drawing of randomly displaced supercells: 1 s on 4 vCPUs (Intel Xeon).", "r²SCAN single point, 174 runs: from 10 s (24 atoms, 32 k-points) to 96 s (40 atoms, 54 k-points) on 16 vCPUs, summing to 75 min.", "phono3py and FourPhonon, phonon Boltzmann transport with three-phonon scattering and randomly sampled four-phonon processes, after a fit of force constants to given forces (8 atoms, 1,521 three-phonon q-points): 2.1 min on 16 vCPUs (Intel Xeon).", "Together these used 20 vCPU-hours."]}}